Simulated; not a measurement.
{"formula": "BiPdSnO6", "space_group": "P-31c", "property": "optical response and colour of a metal", "method": {"name": "r²SCAN", "program": "dft", "known_error": "In our tests on 21 metals, its reflectance near 633 nm missed the measured one by 4 percentage points in the median, but by 19 to 28 in copper, TiN and AuAl₂, and in an earlier test by 38 in VN."}, "notes": ["The spectrum is that of independent particles, without local fields or spin–orbit coupling. The free electrons' damping isn't calculated, but taken as 0.1 eV. The transitions between bands are smeared by 0.1 eV, and their lifetimes, which would smooth peaks and dips, are left out.", "A reflectance is a flat surface's at normal incidence, and the colour is that of its mirror reflection in daylight. They and ε are means over polarisations. The film is free-standing and has that mean ε, and the sunlight is AM1.5G. The sphere is far smaller than the wavelength, and a value for a range is a mean over photon energy. The dip is the lowest clear local minimum from 390 to 750 nm, and its place is only rough.", "The lowest plasmon is taken as the first energy at which ε₁ rises through zero with an ε₂ under 2, or under 5 if that zero is sharp. The strongest peak of energy loss can lie far higher."], "values": {"unscreened_plasma_energy_of_free_electrons_eV": 1.93, "least_unscreened_plasma_energy_over_polarisations_eV": 1.83, "polarisation_of_plasmon_and_onset": "along c", "lowest_plasmon_eV": 0.74, "interband_onset_eV": null, "width_of_clear_window_above_plasmon_eV": 0.0, "reflectance_percent": {"450 nm": 21, "550 nm": 28, "633 nm": 25, "650 nm": 26}, "permittivity_at_633_nm": {"ε1": 6.2, "ε2": 4.9}, "dip_in_reflectance": {"wavelength_nm": 480, "reflectance_percent": 19}, "interband_ε2": {"0.5 eV": 0.72, "0.75 eV": 1.6, "1 eV": 6.4, "1.25 eV": 4.1, "1.5 eV": 3.5, "2 eV": 4.7, "3 eV": 4.6, "5 eV": 5.3}, "colour_CIELAB": {"L*": 58, "a*": -1, "b*": 8, "C*": 8}, "sunlight_absorbed_by_an_opaque_piece_percent": 74, "daylight_through_a_10_nm_film_percent": 57, "width_of_hyperbolic_range_eV": 0.0, "absorption_of_a_small_sphere_in_water_um2_per_um3": {"400 to 700 nm": 11, "700 to 1350 nm": 5.9}, "mean_interband_ε2_from_800_to_2500_nm": 3.5}, "structure": {"cell": {"a": 5.279, "c": 9.421}, "sites": [["Bi", "2b", 0, 0, 0], ["Pd", "2c", "1/3", "2/3", 0.25], ["Sn", "2d", "2/3", "1/3", 0.25], ["O", "12i", 0.0105, 0.3626, 0.1328]], "relaxed_in": "r²SCAN", "starting_structure": "a calculated one from the Alexandria database"}, "ground_state": {"method": "r²SCAN", "program": "dft", "energy_above_hull_meV_per_atom": 106, "magnetic_order": "none"}, "notes_on_the_results": {"notes": ["The free electrons' plasma energy is 1.93 eV (1.8 across c and 2.1 along c). The plasmon is given for light polarised along c, where the crystal conducts best. With the transitions between bands, the lowest plasmon lies at 0.74 eV, where that polarisation's ε₁ rises through zero and ε₂, with the free electrons' part, is 2.4. With such a loss a zero counts only if its width is under a fifth of its energy, and this one's width is 0.14 eV, which depends on the assumed damping. By axis, the lowest plasmons are: 0.59 eV across c and 0.74 eV along c.", "Up to 8 eV, the mean ε₂ of the transitions between bands has local peaks of 7.0 at 1.1 eV, 6.3 at 2.2 eV and 9.4 at 4.0 eV. For light polarised along c, the ε₂ of the transitions between bands is already over 1 at 0.3 eV, the lowest energy that is looked at, so no onset is given. It is over 1 at the plasmon, so no clear window, in which it would stay under 1, opens there.", "At 633 nm, depending on the polarisation, it reflects 26% across c and 23% along c, a contrast of 3 points.", "Between 0.5 and 5 eV, a small sphere of it in water absorbs with its most prominent peak at 0.54 eV, where its cross-section for each volume is 16 μm² per μm³ and ε is −2.9 + 2.6i for the polarisation that absorbs most. By 5 eV that cross-section has risen further, to 56. The sphere's plasmon needs ε₁ near −3.5 and a small ε₂.", "From 5.05 eV to 5.30 eV, ε₁ is negative for one polarisation and positive for another, and that is the widest of several such stretches. But to count as hyperbolic it has to be larger in size than ε₂ in both, and no such range is 0.05 eV wide. Within that stretch it comes nearest at 5.16 eV, where ε is 1.3 + 4.3i across c and −0.15 + 5.0i along c."]}, "run_times": {"this_property": ["r²SCAN single point with independent-particle optics (18 atoms, 320 k-points, 167 bands, k·p interpolation between the k-points): 99 s on 4 vCPUs (AMD EPYC)."]}}